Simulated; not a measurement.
{"material": "amorphous Al₀.₈La₀.₂O₁.₅ on monolayer WSe₂", "family": "amorphous insulators on monolayer channels", "design": {"channel": "WSe2", "host": "Al", "guest": "La", "share": 0.2, "nitrogen": 0}, "what": "one cell of amorphous Al₀.₈La₀.₂O₁.₅", "formula": "Al37La9O69", "method": "Quenched from the melt with the learned potential PET-MAD, which also gave the vibrations, and relaxed with its cell in r²SCAN (our DFT code). The gap with vibrations is from one snapshot, so its difference from the gap at rest is noisy. A gap is at Γ. It passes over one filled level for every 20 anions, and up to as many empty ones that are spread over fewer than ten atoms. Our DFT code is version 0.2.0, and VASP is version 6.6.1, in our patched build r10. PET-MAD gives forces in two ways, as the gradient of its energy and by a quicker direct prediction, which needn't agree with it. This cell was quenched with the gradient, and the glasses in the method's own check against measurements with the direct forces. The optical permittivity is from r²SCAN in VASP.", "check_against_measurements": {"summary": "This method failed its check, against 20 barriers for holes by photoemission on MoS₂ and WS₂ of one or more layers. A change of insulator was 1.31 eV off (root mean square), where 0.5 was allowed and predicting no change gives 1.28. The values were 1.0 eV off, and the worst, one each of TiO₂ and ZnO, 2.5 eV. Three changes of channel on silica were 0.95 eV off, against 0.57. Six conduction edges by internal photoemission were from 0.4 eV too low to 1.4 eV too high. These figures are from before hydrogen was tethered to the anions in the melt. The channel's gap, which the barrier for electrons subtracts, is unchecked, as are the density, the permittivity and the bonds.", "properties": {}}, "caveats": ["By our own rule, a cell is partly crystallised if its cations' strongest Bragg peak is over half a perfect crystal's. Glassy ones have 0.15 to 0.4 of it, and some lie between.", "The hybrid's gaps of these glasses can miss those of real films by about 2 eV either way. Silica's is 9.9 eV against a measured 8.9 (Afanas'ev and Stesmans, 2000)."], "quench_ps": 13.8, "partly_crystallised": false, "density_g_cm3": 3.707, "optical_permittivity_zz": 2.963, "gap_ev": {"r2scan": 4.19, "hse06": 5.253, "dielectric_dependent_pbe0": 6.831, "dielectric_dependent_pbe0_with_vibrations": 6.698}, "cations": {"Al": {"anions_around": 4.459, "median_bond_angstrom": 1.792}, "La": {"anions_around": 7.0, "median_bond_angstrom": 2.518}}, "largest_force_left_ev_angstrom": 0.042, "structure_from_learned_potential": {"lattice_angstrom": [[11.482, 0.0, 0.0], [0.0, 11.482, 0.0], [0.0, 0.0, 11.482]], "sites_fractional": [["O", 0.8477, 0.0511, 0.2415], ["O", 0.0574, 0.9301, 0.7151], ["O", 0.8772, 0.5971, 0.9119], ["O", 0.6907, 0.8773, 0.1952], ["Al", 0.0921, 0.0748, 0.7309], ["Al", 0.0797, 0.9999, 0.9455], ["Al", 0.7545, 0.3664, 0.4109], ["Al", 0.3286, 0.5953, 0.3033], ["O", 0.0234, 0.471, 0.1412], ["La", 0.6855, 0.5599, 0.9481], ["O", 0.2982, 0.1106, 0.4141], ["Al", 0.2819, 0.0333, 0.5432], ["La", 0.0361, 0.565, 0.5015], ["O", 0.5204, 0.8376, 0.79], ["Al", 0.4936, 0.332, 0.9903], ["Al", 0.7156, 0.031, 0.1667], ["Al", 0.3847, 0.5151, 0.8201], ["O", 0.3904, 0.3712, 0.8742], ["O", 0.7283, 0.1191, 0.0314], ["Al", 0.4445, 0.0876, 0.347], ["O", 0.9019, 0.3666, 0.3362], ["Al", 0.6523, 0.314, 0.7777], ["O", 0.671, 0.7155, 0.3972], ["Al", 0.8814, 0.4352, 0.1909], ["O", 0.1971, 0.1298, 0.6291], ["O", 0.2652, 0.8346, 0.1404], ["Al", 0.8002, 0.0865, 0.894], ["La", 0.5711, 0.633, 0.647], ["O", 0.2474, 0.5593, 0.1728], ["O", 0.7582, 0.2121, 0.3774], ["O", 0.6971, 0.4576, 0.7337], ["O", 0.718, 0.9554, 0.4465], ["O", 0.5368, 0.147, 0.4656], ["Al", 0.8809, 0.2054, 0.2798], ["O", 0.8821, 0.3358, 0.5861], ["O", 0.6687, 0.4485, 0.3062], ["O", 0.9751, 0.1402, 0.6613], ["O", 0.5291, 0.2551, 0.7044], ["O", 0.7603, 0.4427, 0.0875], ["Al", 0.3594, 0.3515, 0.3444], ["Al", 0.6168, 0.7677, 0.1156], ["Al", 0.5261, 0.2775, 0.5505], ["O", 0.3934, 0.348, 0.4976], ["La", 0.0575, 0.6342, 0.9863], ["O", 0.8613, 0.2721, 0.1442], ["O", 0.6736, 0.7689, 0.9738], ["O", 0.0943, 0.744, 0.5723], ["O", 0.375, 0.7378, 0.3154], ["Al", 0.4864, 0.1643, 0.1474], ["O", 0.5113, 0.5994, 0.8326], ["Al", 0.8893, 0.6595, 0.7737], ["Al", 0.3161, 0.482, 0.0489], ["La", 0.2, 0.1402, 0.2173], ["O", 0.1014, 0.9214, 0.2896], ["O", 0.4794, 0.8266, 0.1005], ["O", 0.3872, 0.0094, 0.6543], ["O", 0.1346, 0.8533, 0.9616], ["O", 0.0947, 0.0264, 0.0939], ["Al", 0.1276, 0.7961, 0.7129], ["Al", 0.3857, 0.8217, 0.4416], ["O", 0.7772, 0.2197, 0.8003], ["Al", 0.1057, 0.8378, 0.4406], ["O", 0.8796, 0.8359, 0.3224], ["Al", 0.8438, 0.2109, 0.6622], ["O", 0.9966, 0.9501, 0.4787], ["O", 0.2378, 0.3545, 0.0825], ["O", 0.8612, 0.5939, 0.257], ["O", 0.7874, 0.5209, 0.4736], ["Al", 0.5632, 0.4695, 0.1935], ["O", 0.4318, 0.4767, 0.2868], ["O", 0.2018, 0.3487, 0.318], ["O", 0.4429, 0.1844, 0.9991], ["Al", 0.7974, 0.4607, 0.6152], ["Al", 0.7294, 0.5885, 0.3405], ["O", 0.9021, 0.5629, 0.6602], ["O", 0.654, 0.3566, 0.533], ["Al", 0.6861, 0.1031, 0.4582], ["O", 0.4498, 0.7753, 0.5702], ["O", 0.5798, 0.3028, 0.1328], ["O", 0.1583, 0.4123, 0.5832], ["O", 0.736, 0.9715, 0.8177], ["Al", 0.4075, 0.8629, 0.6903], ["Al", 0.9538, 0.7177, 0.2619], ["La", 0.3387, 0.7883, 0.9555], ["Al", 0.3925, 0.8801, 0.2154], ["Al", 0.158, 0.4276, 0.1911], ["Al", 0.2989, 0.4632, 0.5545], ["O", 0.7553, 0.7429, 0.7428], ["O", 0.283, 0.5762, 0.9282], ["O", 0.3781, 0.5229, 0.6681], ["La", 0.8598, 0.9369, 0.6251], ["Al", 0.7278, 0.8454, 0.3449], ["O", 0.378, 0.04, 0.1878], ["O", 0.0698, 0.7027, 0.3598], ["Al", 0.961, 0.9819, 0.3281], ["O", 0.1777, 0.0871, 0.8592], ["O", 0.251, 0.8886, 0.4884], ["O", 0.7549, 0.1116, 0.5946], ["O", 0.4531, 0.9313, 0.36], ["O", 0.016, 0.1453, 0.3342], ["Al", 0.1196, 0.8761, 0.1366], ["La", 0.0758, 0.249, 0.5035], ["O", 0.6186, 0.6213, 0.166], ["O", 0.2777, 0.8068, 0.7531], ["O", 0.6347, 0.3352, 0.9275], ["Al", 0.6677, 0.839, 0.839], ["O", 0.4695, 0.4728, 0.0589], ["O", 0.9476, 0.0525, 0.8925], ["Al", 0.7253, 0.2877, 0.067], ["La", 0.3584, 0.1698, 0.8056], ["O", 0.4119, 0.232, 0.2691], ["O", 0.59, 0.0883, 0.2321], ["O", 0.2697, 0.5563, 0.4379], ["O", 0.0329, 0.7086, 0.795], ["O", 0.0124, 0.7613, 0.1296]]}, "structure_after_r2scan": {"lattice_angstrom": [[11.196, -0.072, -0.119], [-0.072, 11.454, 0.064], [-0.119, 0.064, 11.712]], "sites_fractional": [["O", 0.8538, 0.0538, 0.2397], ["O", 0.0551, 0.93, 0.713], ["O", 0.8738, 0.5877, 0.9079], ["O", 0.7047, 0.8746, 0.1916], ["Al", 0.0826, 0.0755, 0.7428], ["Al", 0.0861, 0.996, 0.947], ["Al", 0.7632, 0.3662, 0.4137], ["Al", 0.3398, 0.5994, 0.3023], ["O", 0.0191, 0.4778, 0.1406], ["La", 0.6786, 0.5596, 0.9451], ["O", 0.2815, 0.1141, 0.4252], ["Al", 0.2727, 0.0305, 0.5516], ["La", 0.0201, 0.5619, 0.4976], ["O", 0.5101, 0.8555, 0.8101], ["Al", 0.4878, 0.3266, 0.9917], ["Al", 0.7242, 0.0285, 0.1575], ["Al", 0.3777, 0.513, 0.821], ["O", 0.3909, 0.3675, 0.8717], ["O", 0.7406, 0.1169, 0.0233], ["Al", 0.4241, 0.0917, 0.3578], ["O", 0.9089, 0.3685, 0.3363], ["Al", 0.6513, 0.311, 0.7815], ["O", 0.6695, 0.7165, 0.3939], ["Al", 0.876, 0.4398, 0.1949], ["O", 0.1959, 0.1291, 0.6416], ["O", 0.2682, 0.8333, 0.14], ["Al", 0.8085, 0.0877, 0.8871], ["La", 0.5647, 0.62, 0.6417], ["O", 0.2526, 0.5665, 0.1733], ["O", 0.7632, 0.2113, 0.3805], ["O", 0.6924, 0.4535, 0.7338], ["O", 0.7211, 0.9554, 0.4397], ["O", 0.5334, 0.1497, 0.4626], ["Al", 0.8824, 0.2086, 0.2797], ["O", 0.8774, 0.3343, 0.5771], ["O", 0.6753, 0.443, 0.3058], ["O", 0.9708, 0.1372, 0.656], ["O", 0.5302, 0.2531, 0.6999], ["O", 0.7442, 0.444, 0.0947], ["Al", 0.364, 0.3579, 0.3432], ["Al", 0.6223, 0.7671, 0.1175], ["Al", 0.527, 0.2764, 0.5497], ["O", 0.3941, 0.349, 0.4954], ["La", 0.0538, 0.6394, 0.9861], ["O", 0.8592, 0.2777, 0.1469], ["O", 0.6713, 0.7658, 0.9758], ["O", 0.0738, 0.7481, 0.571], ["O", 0.3829, 0.7436, 0.3206], ["Al", 0.485, 0.1609, 0.154], ["O", 0.5062, 0.6032, 0.8266], ["Al", 0.8817, 0.6526, 0.7721], ["Al", 0.3184, 0.4881, 0.0542], ["La", 0.1967, 0.1545, 0.2053], ["O", 0.1059, 0.9201, 0.2891], ["O", 0.4842, 0.8319, 0.1086], ["O", 0.3882, 0.0076, 0.6537], ["O", 0.1332, 0.8493, 0.9637], ["O", 0.0929, 0.0244, 0.0921], ["Al", 0.1208, 0.7939, 0.7094], ["Al", 0.3915, 0.8245, 0.4476], ["O", 0.7789, 0.2177, 0.7936], ["Al", 0.1046, 0.8365, 0.4406], ["O", 0.8873, 0.8353, 0.3298], ["Al", 0.8383, 0.2089, 0.6546], ["O", 0.0061, 0.9623, 0.4754], ["O", 0.2362, 0.3607, 0.0882], ["O", 0.8623, 0.5949, 0.2609], ["O", 0.7907, 0.5232, 0.4706], ["Al", 0.5764, 0.4641, 0.186], ["O", 0.4404, 0.4782, 0.2794], ["O", 0.2034, 0.3553, 0.3161], ["O", 0.4328, 0.1796, 0.0072], ["Al", 0.7871, 0.4553, 0.611], ["Al", 0.7241, 0.5897, 0.336], ["O", 0.8931, 0.5598, 0.6596], ["O", 0.6542, 0.3636, 0.5312], ["Al", 0.6828, 0.1003, 0.4522], ["O", 0.4581, 0.7803, 0.5779], ["O", 0.5762, 0.2986, 0.1315], ["O", 0.1512, 0.414, 0.57], ["O", 0.7481, 0.965, 0.8193], ["Al", 0.4067, 0.8623, 0.6956], ["Al", 0.9581, 0.7187, 0.2638], ["La", 0.3447, 0.7927, 0.9573], ["Al", 0.3945, 0.881, 0.2219], ["Al", 0.1568, 0.4368, 0.1935], ["Al", 0.2973, 0.4623, 0.5501], ["O", 0.7414, 0.7337, 0.7482], ["O", 0.2817, 0.5752, 0.9306], ["O", 0.3691, 0.516, 0.6711], ["La", 0.8613, 0.9352, 0.6148], ["Al", 0.7312, 0.8456, 0.3419], ["O", 0.3716, 0.042, 0.2008], ["O", 0.0777, 0.6998, 0.3608], ["Al", 0.9684, 0.9861, 0.3266], ["O", 0.1895, 0.0753, 0.8618], ["O", 0.2521, 0.8844, 0.494], ["O", 0.7447, 0.1081, 0.5913], ["O", 0.4529, 0.9387, 0.3675], ["O", 0.0244, 0.1505, 0.3265], ["Al", 0.1209, 0.8759, 0.1403], ["La", 0.083, 0.2389, 0.5008], ["O", 0.6237, 0.623, 0.1741], ["O", 0.2743, 0.8004, 0.7518], ["O", 0.6335, 0.3261, 0.9286], ["Al", 0.6653, 0.838, 0.8421], ["O", 0.4751, 0.4729, 0.054], ["O", 0.9641, 0.0662, 0.8792], ["Al", 0.7228, 0.284, 0.0655], ["La", 0.3642, 0.1622, 0.8035], ["O", 0.4106, 0.2322, 0.2748], ["O", 0.6012, 0.0858, 0.2202], ["O", 0.2883, 0.5581, 0.4357], ["O", 0.0267, 0.7078, 0.7945], ["O", 0.0086, 0.7631, 0.1317]]}, "run_times": ["r²SCAN and HSE06 on the channel in our DFT code, 2 runs (3 to 12 atoms): 24 to 45 s each on 16 vCPUs (AMD EPYC, Intel Xeon).", "melt and quench of the film with PET-MAD, 16 runs (147 atoms): 1,744 to 4,597 s each on 4 vCPUs (AMD EPYC).", "relaxation of the sheet on the film with PET-MAD and D3, 16 runs (183 atoms): 332 to 1,284 s each on 4 vCPUs (AMD EPYC, Intel Xeon).", "r²SCAN+rVV10 relaxation of the stack in our DFT code, 16 runs (183 atoms): 75 to 188 s each on 16 vCPUs (AMD EPYC, Intel Xeon).", "melt, quench and vibrations of the glass with PET-MAD, on its energy's gradient, 6 runs (115 atoms): 4,424 to 4,764 s each on 4 vCPUs (AMD EPYC).", "r²SCAN relaxation of the glass in our DFT code, 6 runs (115 atoms): 152 to 346 s each on 16 vCPUs (Intel Xeon).", "levels of the glass in our DFT code, once with HSE06 and twice with dielectric-dependent PBE0, 6 runs (115 atoms): 181 to 581 s each on 16 vCPUs (AMD EPYC, Intel Xeon)."]}